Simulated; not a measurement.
{"material": "amorphous Y₀.₈Al₀.₂O₁.₅ on Si₃Ge", "family": "amorphous insulators on silicon, germanium and other cubic channels", "design": {"channel": "Si3Ge", "host": "Y", "guest": "Al", "share": 0.2, "nitrogen": 0}, "what": "one periodic stack of amorphous Y₀.₈Al₀.₂O₁.₅ and Si₃Ge(001), with two interfaces", "formula": "Al9Y37Ge24O85Si64", "method": "A stack is periodic, with two abrupt interfaces on Si₃Ge(001), and has no native oxide, interlayer, hydrogen or fixed charge. The insulator has just enough extra anions to take the electrons of the faces' cut bonds. The channel is an unstrained, ordered cell of eight atoms, and not a random alloy. The insulator was melted and quenched between the faces by the learned potential PET-MAD, with every mass set to 25 u, under restraints that keep the channel whole, its back bonds free of anions, the anions apart and the film unpolarised. Then r²SCAN relaxed it for up to about eight steps at one k-point, with the channel's inner planes held, and lined up the two sides by the potentials at their atoms. The insulator's edges are medians over 6 cells of the glass alone, which PET-MAD quenched and r²SCAN relaxed. They are from PBE0 with 1/ε∞ of exact exchange, in one snapshot of PET-MAD's zero-point and 300 K vibrations. The channel's edges are HSE06's at r²SCAN's lattice, with the valence edge raised as spin–orbit coupling raises r²SCAN's. The code is our DFT code, but for the channel's lattice and spin–orbit shift and the glass's ε∞, which are VASP's.", "check_against_measurements": {"summary": "This method failed its check, against internal photoemission from one group on 12 channels and photoemission from seven groups on silicon. Between channels, a change in the insulator's conduction edge over the channel's valence edge was 0.68 eV off (root mean square), where 0.5 was allowed and predicting no change gives 0.70. A change of insulator was 0.69 eV off for electrons, against 0.64, and 0.87 for holes, against 0.92. Without silica, both were about twice as far off as predicting no change. Against internal photoemission, the conduction edges of insulators other than silica lay 0.5 eV too low on silicon, on average, and 0.5 eV too high on germanium. Barriers for holes were 0.7 eV too high on average, and Al₂O₃'s and HfO₂'s on silicon 0.9 to 2.3 eV too high. Nine of the alloy channels weren't compared, SiGe among them. The channel's gap, which the barrier for electrons subtracts, is unchecked, as are the density, the permittivity and the bonds.", "properties": {}}, "caveats": ["The potential feels no long-range field, and it sets where the ions near the interface end up, and so the interface's dipole. Melting eight pairs again in r²SCAN moved their mean barriers by up to 0.7 eV, and the standard errors leave that out.", "A stack has a gap if r²SCAN gives it over 0.3 eV at its one k-point. The others are averaged in, and the mean is unsound if they are the majority.", "By our own rule, a cell is partly crystallised if its cations' strongest Bragg peak is over half a perfect crystal's. Glassy ones have 0.15 to 0.4 of it, and some lie between.", "The hybrid's gaps of these glasses can miss those of real films by about 2 eV either way. Silica's is 9.9 eV against a measured 8.9 (Afanas'ev and Stesmans, 2000)."], "against_photoemission": "This very pair wasn't compared. In the check's Y₂O₃ on Si, the insulator's conduction edge over the channel's valence edge is 0.13 eV below the median of 2 series of measurements (whose values span 0.4 eV), and the barrier for holes is 0.14 eV below the median of 2 series of measurements (whose values span 0.8 eV). This design may miss by another amount.", "this_stack": {"electron_barrier_ev": 2.157, "hole_barrier_ev": 3.022, "r2scan_gap_at_one_k_point_ev": 0.688}, "mean_of_all_stacks": {"electron_barrier_ev": 2.164, "hole_barrier_ev": 3.016, "percent_with_a_gap": 90.0}, "partly_crystallised": false, "strongest_bragg_peak_of_the_cations": 0.245, "mean_atom_of_the_channel_faces": {"bonds_to_insulator_anions": 2.0, "bonds_to_insulator_cations": 0.0, "bonds_along_the_face": 0.0, "share_with_under_four_bonds": 0.062}, "largest_force_left_ev_angstrom": 0.049, "quench_ps": 13.8, "structure_from_learned_potential": {"lattice_angstrom": [[10.99, 0.0, 0.0], [0.0, 10.99, 0.0], [0.0, 0.0, 30.707]], "sites_fractional": [["Si", 0.014, 0.039, 0.4484], ["Si", 0.2439, 0.2168, 0.4513], ["Si", 0.9873, 0.4741, 0.4612], ["Si", 0.2836, 0.7813, 0.4489], ["Si", 0.4963, 0.9879, 0.4466], ["Si", 0.7767, 0.2715, 0.4521], ["Si", 0.5228, 0.5331, 0.4465], ["Si", 0.7502, 0.7276, 0.4516], ["Ge", 0.1317, 0.373, 0.4115], ["Si", 0.3812, 0.1235, 0.4024], ["Ge", 0.1217, 0.8791, 0.4085], ["Si", 0.3837, 0.6393, 0.4021], ["Ge", 0.6271, 0.3748, 0.4074], ["Si", 0.8824, 0.143, 0.402], ["Ge", 0.6386, 0.8718, 0.4052], ["Si", 0.8912, 0.6195, 0.4091], ["Si", 0.0084, 0.2604, 0.3582], ["Ge", 0.2503, 0.999, 0.3585], ["Si", 0.0026, 0.75, 0.3612], ["Ge", 0.2523, 0.5035, 0.3612], ["Si", 0.5024, 0.2531, 0.3593], ["Ge", 0.7571, 0.0068, 0.3591], ["Si", 0.5075, 0.7564, 0.3569], ["Ge", 0.7558, 0.5021, 0.3605], ["Si", 0.1236, 0.1264, 0.3132], ["Si", 0.3764, 0.3736, 0.3132], ["Si", 0.1236, 0.6264, 0.3132], ["Si", 0.3764, 0.8736, 0.3132], ["Si", 0.6236, 0.1264, 0.3132], ["Si", 0.8764, 0.3736, 0.3132], ["Si", 0.6236, 0.6264, 0.3132], ["Si", 0.8764, 0.8736, 0.3132], ["Si", 0.9986, 0.0014, 0.2694], ["Si", 0.2514, 0.2486, 0.2694], ["Si", 0.9986, 0.5014, 0.2694], ["Si", 0.2514, 0.7486, 0.2694], ["Si", 0.4986, 0.0014, 0.2694], ["Si", 0.7514, 0.2486, 0.2694], ["Si", 0.4986, 0.5014, 0.2694], ["Si", 0.7514, 0.7486, 0.2694], ["Ge", 0.1236, 0.3736, 0.2247], ["Si", 0.3764, 0.1264, 0.2247], ["Ge", 0.1236, 0.8736, 0.2247], ["Si", 0.3764, 0.6264, 0.2247], ["Ge", 0.6236, 0.3736, 0.2247], ["Si", 0.8764, 0.1264, 0.2247], ["Ge", 0.6236, 0.8736, 0.2247], ["Si", 0.8764, 0.6264, 0.2247], ["Si", 0.9986, 0.2486, 0.179], ["Ge", 0.2514, 0.0014, 0.179], ["Si", 0.9986, 0.7486, 0.179], ["Ge", 0.2514, 0.5014, 0.179], ["Si", 0.4986, 0.2486, 0.179], ["Ge", 0.7514, 0.0014, 0.179], ["Si", 0.4986, 0.7486, 0.179], ["Ge", 0.7514, 0.5014, 0.179], ["Si", 0.1236, 0.1264, 0.1342], ["Si", 0.3764, 0.3736, 0.1342], ["Si", 0.1236, 0.6264, 0.1342], ["Si", 0.3764, 0.8736, 0.1342], ["Si", 0.6236, 0.1264, 0.1342], ["Si", 0.8764, 0.3736, 0.1342], ["Si", 0.6236, 0.6264, 0.1342], ["Si", 0.8764, 0.8736, 0.1342], ["Si", 0.9991, 0.9998, 0.0904], ["Si", 0.2476, 0.2552, 0.0939], ["Si", 0.9935, 0.5061, 0.0903], ["Si", 0.2557, 0.7445, 0.0892], ["Si", 0.4987, 0.0032, 0.0893], ["Si", 0.7505, 0.2489, 0.0894], ["Si", 0.5033, 0.4989, 0.0921], ["Si", 0.7457, 0.7539, 0.0874], ["Ge", 0.1216, 0.3744, 0.0486], ["Si", 0.3763, 0.1421, 0.051], ["Ge", 0.1235, 0.8682, 0.0461], ["Si", 0.3911, 0.6217, 0.0457], ["Ge", 0.6217, 0.3759, 0.0443], ["Si", 0.88, 0.1299, 0.0452], ["Ge", 0.6144, 0.8827, 0.038], ["Si", 0.889, 0.6446, 0.044], ["Si", 0.0198, 0.2386, 0.0017], ["Ge", 0.236, 0.0304, 0.0079], ["Si", 0.0003, 0.8016, 0.9852], ["Ge", 0.269, 0.4809, 0.0039], ["Si", 0.4789, 0.2676, 0.001], ["Ge", 0.7724, 0.0058, 0.9915], ["Si", 0.4981, 0.7395, 0.993], ["Ge", 0.7629, 0.5051, 0.0045], ["O", 0.6866, 0.9497, 0.6526], ["Y", 0.5503, 0.8184, 0.6291], ["Y", 0.7864, 0.3084, 0.5591], ["O", 0.2625, 0.7321, 0.4977], ["Y", 0.0359, 0.0728, 0.5544], ["Y", 0.9448, 0.7581, 0.8317], ["O", 0.9286, 0.9024, 0.5676], ["O", 0.1606, 0.6554, 0.5794], ["O", 0.6466, 0.8495, 0.8762], ["Al", 0.3193, 0.0482, 0.9077], ["Y", 0.2443, 0.8754, 0.8196], ["O", 0.9333, 0.8984, 0.7108], ["O", 0.6826, 0.2168, 0.8684], ["O", 0.5504, 0.0147, 0.495], ["O", 0.3886, 0.2366, 0.7471], ["O", 0.5919, 0.5738, 0.8244], ["O", 0.5697, 0.7047, 0.7453], ["O", 0.6367, 0.6288, 0.4627], ["O", 0.378, 0.7615, 0.9627], ["Y", 0.3654, 0.0284, 0.7329], ["Y", 0.1988, 0.7346, 0.9251], ["O", 0.438, 0.8876, 0.6842], ["Y", 0.5992, 0.1426, 0.6226], ["Y", 0.4047, 0.9122, 0.5398], ["O", 0.2925, 0.0656, 0.8058], ["O", 1.0, 0.481, 0.6083], ["O", 0.7529, 0.1078, 0.5773], ["O", 0.0887, 0.8863, 0.9527], ["Y", 0.4484, 0.191, 0.8187], ["O", 0.1891, 0.3519, 0.6708], ["Y", 0.9515, 0.4727, 0.749], ["O", 0.5904, 0.8261, 0.5568], ["O", 0.1861, 0.1219, 0.8912], ["O", 0.7996, 0.8844, 0.8016], ["Y", 0.0133, 0.0478, 0.9152], ["O", 0.2187, 0.3851, 0.5643], ["Y", 0.7012, 0.4508, 0.8661], ["O", 0.2083, 0.5291, 0.9523], ["O", 0.8711, 0.3814, 0.47], ["O", 0.7838, 0.4933, 0.9483], ["Y", 0.7453, 0.9744, 0.5249], ["O", 0.256, 0.0955, 0.6817], ["O", 0.9803, 0.2713, 0.556], ["Y", 0.0761, 0.7656, 0.7231], ["Al", 0.25, 0.7041, 0.6235], ["O", 0.9787, 0.3096, 0.9586], ["O", 0.7235, 0.3193, 0.726], ["Y", 0.6111, 0.8235, 0.8], ["O", 0.128, 0.3917, 0.7766], ["O", 0.4665, 0.5108, 0.4943], ["O", 0.7714, 0.1233, 0.7836], ["O", 0.0386, 0.507, 0.5115], ["O", 0.0779, 0.1543, 0.7554], ["O", 0.1289, 0.1254, 0.4673], ["O", 0.7341, 0.2084, 0.4968], ["Y", 0.0783, 0.1785, 0.6849], ["Y", 0.6891, 0.0197, 0.7204], ["O", 0.8025, 0.0615, 0.9385], ["Y", 0.8893, 0.9318, 0.6405], ["O", 0.3327, 0.6066, 0.6604], ["O", 0.8834, 0.7252, 0.6253], ["O", 0.8483, 0.6042, 0.8768], ["O", 0.8007, 0.5619, 0.7139], ["Al", 0.0699, 0.4539, 0.6596], ["Y", 0.4752, 0.7758, 0.8967], ["O", 0.7388, 0.327, 0.6327], ["O", 0.5806, 0.315, 0.7855], ["O", 0.1697, 0.8045, 0.6589], ["Al", 0.4348, 0.6071, 0.8214], ["Y", 0.3428, 0.2237, 0.5609], ["O", 0.3134, 0.8927, 0.8901], ["O", 0.8068, 0.4081, 0.8036], ["O", 0.3536, 0.8125, 0.5994], ["Y", 0.7747, 0.0318, 0.8581], ["O", 0.0211, 0.6283, 0.7838], ["Y", 0.7856, 0.7494, 0.9216], ["O", 0.9628, 0.1046, 0.8474], ["Al", 0.8119, 0.2779, 0.6801], ["Al", 0.538, 0.2832, 0.7277], ["O", 0.7915, 0.767, 0.5006], ["Y", 0.1409, 0.2137, 0.8231], ["Y", 0.3268, 0.4035, 0.9015], ["O", 0.0764, 0.5686, 0.6988], ["O", 0.9025, 0.8809, 0.8881], ["Y", 0.2536, 0.9724, 0.6299], ["O", 0.4902, 0.3024, 0.5989], ["O", 0.5287, 0.3803, 0.8986], ["O", 0.2325, 0.0439, 0.5579], ["O", 0.6003, 0.7051, 0.9558], ["O", 0.0548, 0.0544, 0.6268], ["O", 0.3145, 0.323, 0.8376], ["O", 0.6131, 0.6269, 0.6378], ["Y", 0.6434, 0.522, 0.7502], ["O", 0.1067, 0.1241, 0.9861], ["O", 0.3819, 0.8937, 0.4614], ["Y", 0.9662, 0.7054, 0.5639], ["O", 0.5657, 0.1534, 0.6949], ["O", 0.4396, 0.5823, 0.5736], ["O", 0.2654, 0.8375, 0.7493], ["O", 0.3602, 0.5863, 0.8731], ["O", 0.135, 0.7173, 0.8597], ["O", 0.3233, 0.255, 0.4925], ["Y", 0.7983, 0.5548, 0.6405], ["Y", 0.9459, 0.0201, 0.77], ["O", 0.45, 0.0463, 0.5923], ["O", 0.5446, 0.9948, 0.7729], ["Y", 0.4751, 0.4814, 0.6328], ["O", 0.3406, 0.5638, 0.7773], ["O", 0.3729, 0.3604, 0.9793], ["O", 0.0012, 0.6791, 0.9537], ["O", 0.8531, 0.1251, 0.688], ["O", 0.8605, 0.8563, 0.9836], ["O", 0.9523, 0.357, 0.6846], ["O", 0.5647, 0.2037, 0.9655], ["O", 0.1122, 0.4237, 0.8761], ["Y", 0.3898, 0.7185, 0.7176], ["Al", 0.5686, 0.226, 0.9087], ["O", 0.9333, 0.0125, 0.4915], ["Y", 0.6116, 0.6264, 0.54], ["Y", 0.2849, 0.4009, 0.7312], ["Y", 0.289, 0.5553, 0.5317], ["O", 0.4502, 0.1284, 0.8894], ["O", 0.3329, 0.027, 0.9635], ["Y", 0.9915, 0.4873, 0.9258], ["Y", 0.1697, 0.5387, 0.8228], ["Al", 0.7372, 0.276, 0.7831], ["O", 0.4962, 0.4298, 0.707], ["Al", 0.0617, 0.4077, 0.5614], ["O", 0.0605, 0.8774, 0.7933], ["O", 0.7599, 0.5171, 0.5645], ["O", 0.4294, 0.7689, 0.825]]}, "structure_after_r2scan": {"lattice_angstrom": [[10.99, 0.0, 0.0], [0.0, 10.99, 0.0], [0.0, 0.0, 30.707]], "sites_fractional": [["Si", 0.0097, 0.0325, 0.4453], ["Si", 0.2382, 0.2124, 0.448], ["Si", 0.9777, 0.4632, 0.4573], ["Si", 0.278, 0.7718, 0.4458], ["Si", 0.4889, 0.9809, 0.4454], ["Si", 0.7701, 0.2598, 0.4478], ["Si", 0.5157, 0.5284, 0.4443], ["Si", 0.7428, 0.7165, 0.4509], ["Ge", 0.1276, 0.3685, 0.4094], ["Si", 0.3791, 0.1199, 0.4016], ["Ge", 0.1167, 0.872, 0.4073], ["Si", 0.3811, 0.6348, 0.3996], ["Ge", 0.6201, 0.3694, 0.4065], ["Si", 0.8798, 0.1363, 0.399], ["Ge", 0.6357, 0.8672, 0.4056], ["Si", 0.8853, 0.614, 0.4081], ["Si", 0.0053, 0.2568, 0.3567], ["Ge", 0.2476, 0.9956, 0.3581], ["Si", 0.9978, 0.7453, 0.3601], ["Ge", 0.2494, 0.5002, 0.3597], ["Si", 0.4987, 0.2493, 0.3581], ["Ge", 0.7531, 0.0018, 0.3581], ["Si", 0.5058, 0.7547, 0.3562], ["Ge", 0.7513, 0.4977, 0.3598], ["Si", 0.1236, 0.1264, 0.3132], ["Si", 0.3764, 0.3736, 0.3132], ["Si", 0.1236, 0.6264, 0.3132], ["Si", 0.3764, 0.8736, 0.3132], ["Si", 0.6236, 0.1264, 0.3132], ["Si", 0.8764, 0.3736, 0.3132], ["Si", 0.6236, 0.6264, 0.3132], ["Si", 0.8764, 0.8736, 0.3132], ["Si", 0.9986, 0.0014, 0.2694], ["Si", 0.2514, 0.2486, 0.2694], ["Si", 0.9986, 0.5014, 0.2694], ["Si", 0.2514, 0.7486, 0.2694], ["Si", 0.4986, 0.0014, 0.2694], ["Si", 0.7514, 0.2486, 0.2694], ["Si", 0.4986, 0.5014, 0.2694], ["Si", 0.7514, 0.7486, 0.2694], ["Ge", 0.1236, 0.3736, 0.2247], ["Si", 0.3764, 0.1264, 0.2247], ["Ge", 0.1236, 0.8736, 0.2247], ["Si", 0.3764, 0.6264, 0.2247], ["Ge", 0.6236, 0.3736, 0.2247], ["Si", 0.8764, 0.1264, 0.2247], ["Ge", 0.6236, 0.8736, 0.2247], ["Si", 0.8764, 0.6264, 0.2247], ["Si", 0.9986, 0.2486, 0.179], ["Ge", 0.2514, 0.0014, 0.179], ["Si", 0.9986, 0.7486, 0.179], ["Ge", 0.2514, 0.5014, 0.179], ["Si", 0.4986, 0.2486, 0.179], ["Ge", 0.7514, 0.0014, 0.179], ["Si", 0.4986, 0.7486, 0.179], ["Ge", 0.7514, 0.5014, 0.179], ["Si", 0.1236, 0.1264, 0.1342], ["Si", 0.3764, 0.3736, 0.1342], ["Si", 0.1236, 0.6264, 0.1342], ["Si", 0.3764, 0.8736, 0.1342], ["Si", 0.6236, 0.1264, 0.1342], ["Si", 0.8764, 0.3736, 0.1342], ["Si", 0.6236, 0.6264, 0.1342], ["Si", 0.8764, 0.8736, 0.1342], ["Si", 0.9991, 0.9985, 0.0901], ["Si", 0.248, 0.2545, 0.0932], ["Si", 0.9949, 0.5043, 0.0903], ["Si", 0.2524, 0.7462, 0.0887], ["Si", 0.4967, 0.0039, 0.0886], ["Si", 0.7496, 0.2476, 0.0892], ["Si", 0.5018, 0.4985, 0.0916], ["Si", 0.7431, 0.7552, 0.0873], ["Ge", 0.1175, 0.369, 0.0474], ["Si", 0.3717, 0.139, 0.0489], ["Ge", 0.1206, 0.8681, 0.0438], ["Si", 0.3837, 0.6185, 0.0452], ["Ge", 0.6166, 0.3706, 0.0437], ["Si", 0.8748, 0.1229, 0.0448], ["Ge", 0.6068, 0.8796, 0.0362], ["Si", 0.8896, 0.6457, 0.0454], ["Si", 0.0109, 0.2322, 0.0012], ["Ge", 0.2285, 0.0308, 0.0053], ["Si", 0.9894, 0.7871, 0.9865], ["Ge", 0.2638, 0.4761, 0.0028], ["Si", 0.4739, 0.2645, 0.9989], ["Ge", 0.7675, 0.9949, 0.9911], ["Si", 0.485, 0.7354, 0.9918], ["Ge", 0.7577, 0.5085, 0.0081], ["O", 0.6693, 0.9274, 0.6485], ["Y", 0.53, 0.8015, 0.6242], ["Y", 0.77, 0.2883, 0.5555], ["O", 0.2584, 0.7219, 0.4949], ["Y", 0.0226, 0.0582, 0.5523], ["Y", 0.9305, 0.7373, 0.8304], ["O", 0.9134, 0.8902, 0.5639], ["O", 0.1377, 0.635, 0.5744], ["O", 0.6322, 0.8277, 0.8732], ["Al", 0.3046, 0.0302, 0.904], ["Y", 0.2289, 0.8549, 0.8164], ["O", 0.9164, 0.8767, 0.7074], ["O", 0.6708, 0.1992, 0.8654], ["O", 0.5365, 0.0053, 0.4947], ["O", 0.3685, 0.2168, 0.7441], ["O", 0.5758, 0.5547, 0.8184], ["O", 0.5559, 0.6819, 0.739], ["O", 0.6291, 0.62, 0.4626], ["O", 0.3662, 0.754, 0.9603], ["Y", 0.3503, 0.0072, 0.7297], ["Y", 0.1853, 0.723, 0.9235], ["O", 0.4138, 0.8645, 0.6789], ["Y", 0.5823, 0.1198, 0.6195], ["Y", 0.3882, 0.8902, 0.5361], ["O", 0.277, 0.046, 0.8019], ["O", 0.98, 0.4569, 0.6064], ["O", 0.7351, 0.0895, 0.5732], ["O", 0.0764, 0.873, 0.952], ["Y", 0.4241, 0.1795, 0.8163], ["O", 0.172, 0.3299, 0.668], ["Y", 0.934, 0.4534, 0.7459], ["O", 0.5675, 0.7997, 0.5518], ["O", 0.169, 0.0972, 0.8862], ["O", 0.785, 0.8605, 0.7995], ["Y", 0.9971, 0.026, 0.9133], ["O", 0.1992, 0.365, 0.562], ["Y", 0.6848, 0.43, 0.859], ["O", 0.2016, 0.5207, 0.9509], ["O", 0.8634, 0.3693, 0.4652], ["O", 0.7753, 0.5102, 0.9519], ["Y", 0.736, 0.9622, 0.52], ["O", 0.2376, 0.0729, 0.6792], ["O", 0.9635, 0.2543, 0.5515], ["Y", 0.06, 0.7451, 0.7204], ["Al", 0.2269, 0.6822, 0.6193], ["O", 0.9586, 0.3087, 0.9608], ["O", 0.6984, 0.2907, 0.7209], ["Y", 0.5979, 0.7951, 0.7962], ["O", 0.1072, 0.3704, 0.7742], ["O", 0.4507, 0.5027, 0.4903], ["O", 0.7515, 0.0993, 0.7795], ["O", 0.0275, 0.4919, 0.508], ["O", 0.058, 0.1301, 0.7528], ["O", 0.1245, 0.1193, 0.4631], ["O", 0.7265, 0.1915, 0.4914], ["Y", 0.0605, 0.1547, 0.6824], ["Y", 0.6706, 0.9974, 0.7162], ["O", 0.7906, 0.0471, 0.937], ["Y", 0.8732, 0.9105, 0.6369], ["O", 0.3112, 0.5873, 0.657], ["O", 0.8586, 0.7066, 0.6183], ["O", 0.831, 0.5822, 0.8739], ["O", 0.7802, 0.5332, 0.7075], ["Al", 0.0512, 0.4301, 0.6573], ["Y", 0.4616, 0.7564, 0.8939], ["O", 0.7227, 0.3069, 0.6287], ["O", 0.5609, 0.2929, 0.7816], ["O", 0.146, 0.7837, 0.6542], ["Al", 0.4177, 0.5865, 0.8181], ["Y", 0.3241, 0.2075, 0.5576], ["O", 0.3014, 0.8751, 0.8863], ["O", 0.7858, 0.3863, 0.7969], ["O", 0.3321, 0.7874, 0.5948], ["Y", 0.7571, 0.0093, 0.856], ["O", 0.003, 0.6071, 0.7813], ["Y", 0.7727, 0.7278, 0.9217], ["O", 0.9446, 0.0816, 0.8441], ["Al", 0.7942, 0.2567, 0.6762], ["Al", 0.5175, 0.2599, 0.7236], ["O", 0.7927, 0.7577, 0.4985], ["Y", 0.1202, 0.1889, 0.8196], ["Y", 0.3092, 0.3892, 0.9], ["O", 0.0586, 0.5463, 0.6961], ["O", 0.8872, 0.8613, 0.8862], ["Y", 0.24, 0.9502, 0.627], ["O", 0.4707, 0.2777, 0.5966], ["O", 0.5111, 0.3619, 0.891], ["O", 0.2199, 0.0284, 0.5548], ["O", 0.5878, 0.6987, 0.9551], ["O", 0.039, 0.0349, 0.6236], ["O", 0.2899, 0.3085, 0.8349], ["O", 0.5919, 0.6027, 0.6257], ["Y", 0.6244, 0.4978, 0.7452], ["O", 0.0986, 0.1224, 0.9818], ["O", 0.3729, 0.8867, 0.4573], ["Y", 0.9443, 0.6937, 0.5573], ["O", 0.5396, 0.127, 0.6917], ["O", 0.4094, 0.5498, 0.5703], ["O", 0.2483, 0.8164, 0.7459], ["O", 0.3461, 0.5668, 0.8698], ["O", 0.1211, 0.6995, 0.8575], ["O", 0.3124, 0.2545, 0.4902], ["Y", 0.7795, 0.5325, 0.6339], ["Y", 0.9262, 0.9951, 0.7677], ["O", 0.4371, 0.0134, 0.5919], ["O", 0.5294, 0.9608, 0.7668], ["Y", 0.4493, 0.4575, 0.6296], ["O", 0.3227, 0.5432, 0.7743], ["O", 0.3686, 0.3582, 0.9773], ["O", 0.9924, 0.6674, 0.9526], ["O", 0.8326, 0.1029, 0.6826], ["O", 0.8501, 0.845, 0.9815], ["O", 0.9357, 0.332, 0.6827], ["O", 0.5519, 0.1993, 0.9615], ["O", 0.098, 0.4122, 0.8767], ["Y", 0.3723, 0.6973, 0.7142], ["Al", 0.5535, 0.2103, 0.9047], ["O", 0.9279, 0.0033, 0.4879], ["Y", 0.5852, 0.6002, 0.5418], ["Y", 0.2644, 0.3807, 0.7287], ["Y", 0.2659, 0.5355, 0.5264], ["O", 0.4356, 0.1111, 0.8856], ["O", 0.3196, 0.018, 0.9596], ["Y", 0.9765, 0.4786, 0.9258], ["Y", 0.1526, 0.5168, 0.821], ["Al", 0.7164, 0.2514, 0.7783], ["O", 0.4756, 0.4075, 0.7031], ["Al", 0.0433, 0.391, 0.5587], ["O", 0.0448, 0.8547, 0.7899], ["O", 0.7448, 0.4926, 0.5591], ["O", 0.4146, 0.7478, 0.8212]]}, "definitions": "The barrier for holes is the channel's valence edge less the insulator's, and that for electrons is the insulator's conduction edge less the channel's. By our own rule, the glass's valence edge passes over one filled level for every 20 anions, which in oxides usually puts it 0.2 to 0.7 eV under the highest, and with nitrogen can put it further. Its conduction edge passes over up to as many empty levels that are spread over fewer than ten atoms.", "run_times": ["r²SCAN and HSE06 on the channel's crystal in our DFT code (8 atoms): 120 s on 16 vCPUs (Intel Xeon).", "melt, quench and vibrations of the glass with PET-MAD, 6 runs (100 atoms): 1,628 to 1,835 s each on 4 vCPUs (AMD EPYC, Intel Xeon).", "r²SCAN relaxation of the glass in our DFT code, 6 runs (100 atoms): 88 to 340 s each on 16 vCPUs (AMD EPYC, Intel Xeon).", "levels of the glass in our DFT code, once with HSE06 and twice with dielectric-dependent PBE0, 6 runs (100 atoms): 212 to 380 s each on 16 vCPUs (AMD EPYC, Intel Xeon).", "melt and quench of the insulator on the channel with PET-MAD, 10 runs (219 atoms): 680 to 1,261 s each on 16 vCPUs (AMD EPYC, Intel Xeon).", "r²SCAN relaxation of the stack in our DFT code, 10 runs (219 atoms): 130 to 404 s each on 16 vCPUs (AMD EPYC, Intel Xeon)."]}